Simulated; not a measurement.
{"formula": "C3H8O6P2Zn", "space_group": "P2_1/c", "property": "effective masses", "method": {"name": "r²SCAN+rVV10 without spin–orbit coupling or phonons, as the bare bands' conductivity masses, averaged over each edge's carriers at 300 K", "program": "The DFT code and BoltzTraP2 26.3.1", "known_error": "In our tests against HSE06 with spin–orbit coupling, r²SCAN's mean masses were 8% off for the electrons of 12 semiconductors and 13% off for the holes of nine, which were mostly too light."}, "notes": ["The layers lie in the bc plane.", "A carrier's mass is the harmonic mean over directions.", "The distance to the next band is the least at one k-point, among the states within 0.1 eV of the edge.", "Coordinates of k are in the reciprocal axes of the conventional cell.", "The remaining notes are on the crystal's structure and ground state.", "The gap in r²SCAN+rVV10 is typically 20 to 30% too narrow, by our tests."], "caution": "Some of these results are doubtful; see the notes after them.", "structure": {"cell": {"a": 8.584, "b": 4.99, "c": 19.429, "beta": 114.15}, "sites": [["Zn", "4e", 0.1257, 0.0798, 0.1906], ["H", "4e", 0.1102, 0.1566, 0.5182], ["H", "4e", 0.1246, 0.7039, 0.4657], ["H", "4e", 0.1319, 0.1127, 0.3884], ["H", "4e", 0.3323, 0.1858, 0.5549], ["H", "4e", 0.3477, 0.7086, 0.5091], ["H", "4e", 0.355, 0.1139, 0.4336], ["H", "4e", 0.4632, 0.0249, 0.8615], ["H", "4e", 0.4661, 0.1013, 0.3121], ["C", "4e", 0.2286, 0.0405, 0.5412], ["C", "4e", 0.2354, 0.6625, 0.9834], ["C", "4e", 0.2431, 0.5176, 0.9156], ["P", "4e", 0.2534, 0.7332, 0.8441], ["P", "4e", 0.2502, 0.6086, 0.1286], ["O", "4e", 0.0962, 0.5932, 0.3088], ["O", "4e", 0.1276, 0.6574, 0.6115], ["O", "4e", 0.2379, 0.0989, 0.6825], ["O", "4e", 0.2896, 0.5641, 0.7865], ["O", "4e", 0.4161, 0.5916, 0.3896], ["O", "4e", 0.438, 0.7332, 0.1655]], "relaxed_in": "r²SCAN+rVV10", "starting_structure": "a measured one from the Crystallography Open Database"}, "values": {"electron_mass_mₑ": 0.82, "electron_masses_by_direction_mₑ": {"at 11° from the normal to the bc plane": 0.6, "along b": 0.83, "at 11° from c": 1.3}, "electron_mass_within_layers_mₑ": 0.99, "electron_density_of_states_mass_mₑ": 0.83, "effective_density_of_conduction_states_at_300_K_per_cm3": 1.9e+19, "conduction_bottom_at": "Γ", "distance_to_the_next_conduction_band_eV": 0.0, "hole_mass_mₑ": 2.4, "hole_masses_by_direction_mₑ": {"along c": 0.96, "along b": 5.7, "normal to the bc plane": 24}, "hole_mass_within_layers_mₑ": 1.6, "hole_density_of_states_mass_mₑ": 4.9, "effective_density_of_valence_states_at_300_K_per_cm3": 2.8e+20, "valence_top_at": "zone-boundary point k = (0.5, 0, 0)", "distance_to_the_next_valence_band_eV": 0.0}, "ground_state": {"method": "r²SCAN+rVV10", "program": "dft", "energy_above_hull_meV_per_atom": 41, "magnetic_order": "none"}, "notes_on_the_results": {"notes": ["HSE06 puts the valence top at Γ, so the holes' masses may differ from these."]}, "run_times": {"this_property": ["r²SCAN+rVV10 single point with band energies, 7 runs (80 atoms, 12 k-points): from 13 s (bands at 1 k-point) to 78 s (bands at 320 k-points) on 16 vCPUs (AMD EPYC), summing to 6.2 min.", "BoltzTraP2, band interpolation and Boltzmann transport (80 atoms, 14 bands, 714 irreducible k-points): 15 s on 4 vCPUs (AMD EPYC).", "Together these used 1.7 vCPU-hours."]}}